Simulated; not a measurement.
{"formula": "Ca3ReO6", "space_group": "P2_1/c", "property": "band gap and magnetic moments under pressure", "method": {"name": "r²SCAN, from cells of slightly less and more volume with the shape and atoms relaxed, at 0 K", "program": "dft", "known_error": "In our tests of r²SCAN on nine mostly stiff crystals without moments, the gap's dE/d ln V was on average 1.0 eV from the measured one and its dE/dP 7 meV per GPa, though a soft crystal's error per GPa can be many times that, and those tests say nothing of a magnet's slopes."}, "notes": ["The slopes leave out spin–orbit coupling, which can change them.", "The remaining notes are on the crystal's structure and ground state.", "A real form can lie above another if it is made at high pressure or temperature. DFT can also misrank two forms, as r²SCAN puts rutile above anatase, and hcp Co above bcc.", "The magnetic orders were compared without spin–orbit coupling, which is strong on Re, and can change which is lowest.", "r²SCAN can choose the wrong magnetic order, or give one to a crystal that really has none."], "caution": "Some of these results are doubtful; see the notes after them.", "structure": {"cell": {"a": 5.496, "b": 5.809, "c": 9.677, "beta": 124.21}, "sites": [["Ca", "2a", 0, 0, 0], ["Ca", "4e", 0.2597, 0.0598, 0.7464], ["Re", "2d", 0.5, 0, 0.5], ["O", "4e", 0.1606, 0.0543, 0.2737], ["O", "4e", 0.2641, 0.6701, 0.0464], ["O", "4e", 0.4028, 0.2208, 0.071]], "relaxed_in": "r²SCAN", "starting_structure": "a calculated one from the Materials Project"}, "values": {"gap_slope_with_pressure_meV_per_GPa": 1.9, "gap_slope_with_log_volume_eV": -0.25, "least_direct_gap_slope_with_log_volume_eV": null, "log_moment_slope_with_log_volume": 0.96, "hydrostatic_bulk_modulus_GPa": 128}, "ground_state": {"method": "r²SCAN", "program": "dft", "energy_above_hull_meV_per_atom": 6, "band_gap_eV": 0.19, "band_gap_with_spin_orbit_eV": 0.16, "magnetic_order": "antiferromagnetic", "kind_of_order_is_decided_in_this_method": false}, "notes_on_the_results": {"notes": ["With 1% less and more volume (steps of 0.01 in ln V), and the shape and atoms relaxed, in the same magnetic order, the pressure changes by +1.31 and −1.26 GPa, which is a bulk modulus of 128 GPa. Each 1% of volume changes a by 0.33%, b by 0.27% and c by 0.37%, and the angles too.", "The r²SCAN gap changes by +4 meV when squeezed and by −1 meV when stretched, so dE/d ln V is −0.25 eV and dE/dP is 1.9 meV per GPa. The two sides differ, so that slope is rough.", "The least direct gap changes by +10 meV when squeezed and by −5 meV when stretched. Those make no single slope. The squeezed side alone gives a dE/d ln V of −1.01 eV and the stretched side −0.53, and neither counts as a result.", "The integral of the spin density's size, which is 0.11 μB per atom, changes by −0.96% when squeezed and by +0.97% when stretched, so d ln m/d ln V is 0.96.", "A slope of under 1 eV in the volume is within the method's error, so even its sign is unsure.", "The remaining notes are on the crystal's structure and ground state.", "The crystal lies 6 meV per atom above another structure of this formula, one from OQMD in space group R-3.", "The magnetic order is undecided, since the lowest states are too close to rank with confidence.", "The gap depends on the order: in r²SCAN and on the same k-points, another state, with a net moment of 1.0 μB per formula unit, has no gap.", "The ground state's band edges weren't searched for again with spin–orbit coupling, so its gap with that may be too wide.", "Without a U, the gap in r²SCAN of a compound with moments on an open d shell can be several times too narrow."]}, "run_times": {"this_property": ["r²SCAN relaxation in a fixed cell, 7 runs (40 atoms, 80 k-points, spin-polarised): from 33 s (1 step) to 1.9 min (6 steps) on 16 vCPUs (AMD EPYC), summing to 8.5 min.", "r²SCAN single point with band energies, 3 runs (40 atoms, 80 k-points, bands at 111 k-points, spin-polarised): 92 s to 1.7 min each on 16 vCPUs (AMD EPYC), summing to 4.8 min.", "Together these used 3.6 vCPU-hours."]}}